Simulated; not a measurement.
{"formula": "PaHTeBr", "space_group": "R3m", "property": "plasma frequency and Fermi velocity", "method": {"name": "r²SCAN+rVV10", "program": "The DFT code and BoltzTraP2 26.3.1", "known_error": "In our tests on 28 metals, its plasma frequencies missed the measured ones by 13% in the median and were mostly too high, most of all in the magnets Fe and FeSn, at 1.7 and 2.6 times the measured."}, "notes": ["BoltzTraP2 interpolated the bands from 598 irreducible k-points. The sums over the Fermi surface are at 300 K, without spin–orbit coupling. The plasma frequency is Drude's, unscreened. All electrons are taken to have one mean free path λ, which isn't calculated. Correlations that make electrons heavier are left out.", "In reality an actinide's 5f bands are much changed by spin–orbit coupling and by correlation, which are left out, so these figures are only a rough guide wherever those bands reach the Fermi level.", "These are the figures of the magnetic order that is given, and can change much with that order.", "The remaining notes are on the crystal's structure and ground state.", "Few compounds of Pa have been made, so a missing competing phase is likelier than usual.", "A partly filled 5f shell has several states in r²SCAN, and a calculation can end in one that is up to 0.1 eV per atom above the lowest, with another gap and another ranking of the magnetic orders. In our tests, r²SCAN's volumes for metals with moments on uranium, plutonium or americium ran from 6% too small to 15% too large.", "The ground state's moments on protactinium are the spins alone, without the orbital moments that spin–orbit coupling brings. The real moments on protactinium, and their order, may be quite different, and in many such metals they vanish.", "DFT can miss strong correlation in the 5f bands of protactinium, so the real states at the Fermi level may be quite different.", "r²SCAN+rVV10 can give a metal moments that are too large, or that the real one lacks, and can choose the wrong order."], "caution": "The crystal's structure or ground state is in some doubt; see the notes after the results.", "structure": {"cell": {"a": 3.993, "c": 21.622}, "sites": [["Pa", "3a", 0, 0, 0], ["H", "3a", 0, 0, 0.3302], ["Te", "3a", 0, 0, 0.7595], ["Br", "3a", 0, 0, 0.5762]], "relaxed_in": "r²SCAN+rVV10", "starting_structure": "a calculated one from the Alexandria database"}, "values": {"plasma_frequency_eV": 0.64, "rms_fermi_velocity_1e5_m_per_s": 0.83, "resistivity_times_mean_free_path_1e-16_ohm_m2": 130, "lowest_plasma_frequency_eV": 0.28, "highest_plasma_frequency_eV": 0.76, "resistivity_times_mean_free_path_along_best_axis_1e-16_ohm_m2": 104, "resistivity_times_mean_free_path_along_worst_axis_1e-16_ohm_m2": 266, "spin_polarisation_of_current_percent": 100}, "ground_state": {"method": "r²SCAN+rVV10", "program": "dft", "energy_above_hull_meV_per_atom": 4, "magnetic_order": "ferromagnetic", "kind_of_order_is_decided_in_this_method": false}, "notes_on_the_results": {"notes": ["The plasma frequency is 0.76 eV in the ab plane and 0.28 along c, with a root mean square of 0.64.", "The resistivity times λ is 104 × 10⁻¹⁶ Ω m² in the ab plane and 266 along c, with a harmonic mean of 130.", "The mean plasma frequency is 0.64 eV for the majority spin and 0.00 eV for the minority spin, which add in squares. In these sums the two spins have 0.57 and 0.00 states per eV and atom. With one relaxation time, the current's spin polarisation is 100%, in favour of the majority spin.", "The remaining notes are on the crystal's structure and ground state.", "The magnetic order is undecided, since the lowest states are too close to rank with confidence.", "Spin–orbit coupling takes the ground state's density of states at the Fermi level from 0.55 to 0.36 per eV per atom. So large a change may come from a sharp peak, and is then unreliable."]}, "run_times": {"this_property": ["r²SCAN+rVV10 single point with band energies, 5 runs (4 atoms, 3,136 k-points, spin-polarised): from 29 s (bands at 98 k-points) to 47 s (bands at 264 k-points) on 16 vCPUs (Intel Xeon), summing to 2.9 min.", "BoltzTraP2, band interpolation and Boltzmann transport, 3 runs (4 atoms, 3 bands): from 2 s (264 irreducible k-points) to 5 s (98 irreducible k-points) on 4 vCPUs (AMD EPYC), summing to 11 s.", "Together these used 48 vCPU-minutes."]}}